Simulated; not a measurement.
{"formula": "C6H9ClN2O2", "space_group": "C2/c", "property": "effective masses", "method": {"name": "r²SCAN+rVV10 without spin–orbit coupling or phonons, as the bare bands' conductivity masses, averaged over each edge's carriers at 300 K", "program": "The DFT code and BoltzTraP2 26.3.1"}, "notes": ["A carrier's mass is the harmonic mean over directions.", "The distance to the next band is the least at one k-point, among the states within 0.1 eV of the edge.", "Values are capped at 50 mₑ. A heavier mass is only rough, and the interpolation's noise can make it far too light.", "Coordinates of k are in the reciprocal axes of the conventional cell.", "The remaining notes are on the crystal's structure and ground state.", "In a crystal of molecules, the gap in r²SCAN+rVV10 was typically 35 to 45% narrower than by G₀W₀ in our tests."], "values": {"electron_mass_mₑ": 3.1, "electron_masses_by_direction_mₑ": {"along b": 2.0, "along c": 2.2, "normal to the bc plane": "over 50"}, "electron_density_of_states_mass_mₑ": 4.6, "effective_density_of_conduction_states_at_300_K_per_cm3": 2.5e+20, "conduction_bottom_at": "zone-boundary point k = (0.5, 0.5, 0)", "distance_to_the_next_conduction_band_eV": 0.02, "hole_mass_mₑ": 6.6, "hole_masses_by_direction_mₑ": {"at 4° from c": 2.5, "along b": 29, "at 4° from the normal to the bc plane": 34}, "hole_density_of_states_mass_mₑ": 10, "effective_density_of_valence_states_at_300_K_per_cm3": 8.2e+20, "valence_top_at": "zone-boundary point k = (1, 0, 0)", "distance_to_the_next_valence_band_eV": 0.0}, "structure": {"cell": {"a": 21.05, "b": 6.462, "c": 12.759, "beta": 125.91}, "sites": [["C", "8f", 0.0288, 0.096, 0.1531], ["C", "8f", 0.0291, 0.3948, 0.4058], ["C", "8f", 0.0466, 0.1911, 0.4202], ["C", "8f", 0.0859, 0.4324, 0.9637], ["C", "8f", 0.1283, 0.11, 0.4989], ["C", "8f", 0.1851, 0.2888, 0.5353], ["H", "8f", 0.0686, 0.3107, 0.001], ["H", "8f", 0.0951, 0.3651, 0.8948], ["H", "8f", 0.0971, 0.1446, 0.7233], ["H", "8f", 0.1377, 0.0029, 0.9453], ["H", "8f", 0.142, 0.0317, 0.5861], ["H", "8f", 0.1609, 0.4417, 0.6512], ["H", "8f", 0.1851, 0.3344, 0.453], ["H", "8f", 0.2064, 0.4111, 0.1058], ["H", "8f", 0.2444, 0.2495, 0.6176], ["O", "8f", 0.0401, 0.1065, 0.6683], ["O", "8f", 0.0486, 0.4278, 0.168], ["N", "8f", 0.0866, 0.2318, 0.2062], ["N", "8f", 0.1619, 0.4785, 0.5727], ["Cl", "8f", 0.2014, 0.2825, 0.8285]], "relaxed_in": "r²SCAN+rVV10", "starting_structure": "a measured one from the Crystallography Open Database"}, "ground_state": {"method": "r²SCAN+rVV10", "program": "dft", "energy_above_hull_meV_per_atom": 275, "magnetic_order": "none"}, "notes_on_the_results": {"notes": ["Electrons, whose edge lies at the zone-boundary point k = (0.5, 0.5, 0): 2.00 mₑ along b, 2.16 along c and over 850 normal to the bc plane, with a harmonic mean of 3.11. Their density-of-states mass, with all bands and valleys, is 4.58 mₑ. At the edge's own wavevector, the next band lies 0.31 eV higher. Among the states within 0.1 eV of the edge, that vertical distance falls to about 0.02 eV.", "The remaining notes are on the crystal's structure and ground state.", "Its volume ends 8% smaller than in the measured structure from which it began. The calculation leaves out thermal and zero-point expansion.", "The crystal's relaxation began in space group P-1 with 80 atoms in the primitive cell, and ended within 0.03 Å of the higher symmetry of space group C2/c.", "Another structure of this formula, a measured one (COD 7214292) in space group Pca2_1, made of separate Cl and C₆H₉O₂N₂ groups whose atoms are bonded differently, lies 65 meV per atom below the crystal."], "on_the_method": {"known_error": "We have no test on crystals of molecules or on bands as narrow as its electrons' and holes', whose masses depend strongly on the functional, and whose real carriers often hop as small polarons."}}, "run_times": {"this_property": ["r²SCAN+rVV10 single point with band energies, 6 runs (80 atoms, 16 k-points): from 7 s (bands at 2 k-points) to 1.7 min (bands at 320 k-points) on 16 vCPUs, summing to 5.4 min.", "BoltzTraP2, band interpolation and Boltzmann transport (80 atoms, 11 bands, 552 irreducible k-points): 6 s on 4 vCPUs (AMD EPYC).", "Together these used 87 vCPU-minutes."]}}